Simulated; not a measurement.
{"formula": "C11H9Cl2NO6", "space_group": "P-1", "property": "orbital make-up of the electronic states", "method": {"name": "r²SCAN+rVV10, with Löwdin's projections of the states", "program": "our DFT code", "known_error": "In our tests on 61 crystals, our DFT code and VASP agreed within 0.05 eV on a centre and 1 point on a share nine times in ten, but another choice of orbitals often changes a share by 10 to 60% of itself, and typically moves a centre by 0.1 eV, or by 0.3 for an early metal's d and 0.7 for a metal's p."}, "notes": ["Our DFT code projects the states on free atoms' orbitals, made orthogonal by Löwdin's method, and our own script averages over energy, so counts and shares are approximate.", "A shell's centre is the mean energy of the middle 80% of its filled states, over all its element's atoms, and its marks are the means around their 10% and 90% points. Its count includes its share of the bonds, so a formally empty shell has one too.", "Energies are from the valence-band top, and states are counted down to −12 eV. A shell may have gaps between its marks, so its centre is a mean and needn't be a level. Weight in a distant band can pull a mark far out, and the centre too.", "The shares of the highest filled and the lowest empty state are means over any states that are degenerate with them. Those within 0.3 eV can differ, since a flatter band nearby can outweigh that state.", "The rest of the states lies in shells that aren't named, such as most elements' outer s, or in no orbital, as between the atoms."], "caution": "Some of these results are doubtful; see the notes after them.", "structure": {"cell": {"a": 7.342, "b": 9.613, "c": 9.844, "alpha": 87.93, "beta": 67.39, "gamma": 66.86}, "sites": [["C", "2i", 0.2257, 0.1883, 0.1043], ["C", "2i", 0.2275, 0.2895, 0.9994], ["C", "2i", 0.2294, 0.0473, 0.0688], ["C", "2i", 0.2363, 0.0103, 0.9322], ["C", "2i", 0.2357, 0.1146, 0.8317], ["C", "2i", 0.2382, 0.5582, 0.6268], ["C", "2i", 0.2431, 0.7171, 0.608], ["C", "2i", 0.2514, 0.476, 0.5059], ["C", "2i", 0.2591, 0.7728, 0.4677], ["C", "2i", 0.264, 0.5336, 0.3716], ["C", "2i", 0.264, 0.6892, 0.3566], ["H", "2i", 0.2276, 0.4005, 0.0154], ["H", "2i", 0.2282, 0.9685, 0.1504], ["H", "2i", 0.2319, 0.3292, 0.7955], ["H", "2i", 0.2377, 0.3144, 0.2489], ["H", "2i", 0.2401, 0.0933, 0.7234], ["H", "2i", 0.2421, 0.9013, 0.9019], ["H", "2i", 0.2438, 0.6305, 0.9048], ["H", "2i", 0.2695, 0.6704, 0.1594], ["H", "2i", 0.4632, 0.5873, 0.9099], ["O", "2i", 0.2196, 0.2184, 0.2368], ["O", "2i", 0.2252, 0.5124, 0.7489], ["O", "2i", 0.2326, 0.788, 0.7132], ["O", "2i", 0.27, 0.7412, 0.2302], ["O", "2i", 0.2758, 0.4665, 0.2591], ["O", "2i", 0.3115, 0.6177, 0.975], ["N", "2i", 0.2315, 0.2489, 0.8687], ["Cl", "2i", 0.249, 0.2972, 0.5238], ["Cl", "2i", 0.2672, 0.9485, 0.4435]], "relaxed_in": "r²SCAN+rVV10", "starting_structure": "a measured one from the Crystallography Open Database"}, "values": {"filled_shells": {"C 2p": {"electrons_per_atom": 2.4, "centre_eV": -5.69, "lower_mark_eV": -9.7, "upper_mark_eV": -1.3}, "H 1s": {"electrons_per_atom": 0.5, "centre_eV": -7.1, "lower_mark_eV": -10.3, "upper_mark_eV": -4.2}, "O 2p": {"electrons_per_atom": 4.6, "centre_eV": -4.41, "lower_mark_eV": -8.5, "upper_mark_eV": -1.3}, "N 2p": {"electrons_per_atom": 3.2, "centre_eV": -7.05, "lower_mark_eV": -11.0, "upper_mark_eV": -3.4}, "Cl 3p": {"electrons_per_atom": 5.0, "centre_eV": -3.48, "lower_mark_eV": -6.6, "upper_mark_eV": -1.4}}, "shares_within_0.3_eV_of_the_valence_band_top_percent": {"C 2p": 51, "Cl 3p": 24, "O 2p": 23, "the rest": 2}, "shares_within_0.3_eV_of_the_conduction_band_bottom_percent": {"C 2p": 53, "O 2p": 43, "Cl 3p": 1, "the rest": 3}, "shares_of_the_highest_filled_state_percent": {"C 2p": 51, "Cl 3p": 25, "O 2p": 22, "the rest": 2}, "shares_of_the_lowest_empty_state_percent": {"C 2p": 54, "O 2p": 41, "Cl 3p": 1, "the rest": 3}}, "ground_state": {"method": "r²SCAN+rVV10", "program": "our DFT code", "energy_above_hull_meV_per_atom": 262, "magnetic_order": "none"}, "notes_on_the_results": {"notes": ["What a shell has below the lowest energy that is counted, as in the 2s bands of N, O and F, is left out, so its count can be short. That limit may run through a band here, so the marks and centres of H 1s and N 2p may depend on it.", "The remaining notes are on the crystal's structure and ground state.", "In our tests on crystals of molecules, so narrow a gap in r²SCAN+rVV10 was typically 25 to 40% narrower than HSE06's, which may itself be too narrow."]}, "run_times": {"this_property": ["Our DFT code, r²SCAN+rVV10 single point with density of states (58 atoms, 36 k-points, 378-point k-mesh for the density of states): 4.0 min on 16 vCPUs (Intel Xeon)."]}}